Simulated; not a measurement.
{"what": "The passage of one Ga atom through monolayer 1H-WS₂ with a vacancy of one W and three of its S neighbours (cut from the upper face).", "series": ["Metals through monolayer 1H-WS₂ with a vacancy of one W and three of its S neighbours (cut from the upper face) (the metal changes)", "Ga through openings in monolayer 1H-WS₂ (the opening changes)"], "method": "Plane-wave PAW DFT in our DFT code, with a smooth cutoff about 360 eV, Gaussian smearing of 0.01 eV, a dipole correction and a search for lower electronic states at each minimum and top. Structures, and every value that names no other method, are from r²SCAN+rVV10 on Γ alone, at its own lattice constant. The values of HSE06+rVV10, rev-vdW-DF2, RPBE are single points at those structures, and not their own minima or saddles. HSE06's rVV10 has our DFT code's own fitted damping. RPBE has no dispersion. Each value under energies includes the change that r²SCAN+rVV10 gave on a Γ-centred 3×3 k-mesh. The periodic cell is neutral, with one guest, and the sheet free-standing, with no substrate, metal film or field. Energies are static, with no zero-point or thermal terms, and with collinear spin and no spin–orbit coupling.", "search": "The learned potential PET-MAD-S 1.6 proposed the structures: it dropped the atom on up to ten spots of each face (or of one, where they're alike) and put it at 16 random places in the sheet, all within 2.4 Å of the defect's middle, and relaxed 5 ways through, of which 1 had its minima relaxed in DFT. The minima and tops given here were then relaxed in r²SCAN+rVV10, with every atom free and the cell fixed, the tops by a climbing elastic band. The atom was also dropped into the widest channel, and straight over the potential's best landing, in r²SCAN+rVV10 itself. The path is the lowest over all those hops, which may be joined through copies by symmetry. Hops that looked far lower than the highest weren't climbed. No path was tried on which the atom stays behind in place of one of the sheet's, so a lower route may exist.", "lab_check": "The barriers are unchecked, as we found no measured one for a metal's passage through a known opening. Against related measurements, mostly on supported sheets or bulk crystals, r²SCAN+rVV10 missed two of our marks. Taking a top under the free atom's energy plus 0.3 eV as passable, it gave 4 of 5 reported outcomes (3 of them inferred with DFT's help), but not the only one that was blocked, Au at bilayer silica. For K on graphene it gave a binding 46% (0.46 eV) stronger, and a height just over 7% lower, than those on graphite, against marks of 25% and 7%. It met our marks on 6 bond lengths in graphene's holes (1.2% off on average; 4 are EXAFS fits of N-doped carbon powders) and on adatoms' sites and magnetism (5 of 6 right, but not Co's site).", "known_errors": "The search can miss a lower path or minimum. A second one, with other random starts and twice the effort, moved 5 of 58 random cases' barriers by over 0.1 eV: one down by 0.4 eV (53%), and four up by 8 to 14%. Another learned potential led DFT to a barrier over 0.1 eV lower in 2 of 27 (by 4 to 5%), and to such a deeper minimum in 1 of 28 (by 7% of its binding). Cells about twice as large moved 10 barriers by 0.05 eV on average (1.5% of their mean, but 45% of the smallest), and their binding energies by up to 7%, though the cases that depend most on the k-mesh weren't among them. In 4 cases VASP, on the same structures, differed by up to 0.02 eV in the barrier (at most 8%) and up to 0.13 eV in the binding energy (29% of that one).", "definitions": "A minimum counts if the guest has pulled none of the sheet's atoms from its place and lies within 3.2 Å of the defect's axis, or else only where no other was found. A landing is the lowest such one that an atom dropped from that side relaxed into, which can lie within the sheet, or at which the proposed paths stopped at over 2.1 Å from the middle on that side, if the way from there has the same top. A barrier is the path's top over that landing, so it leaves out the energy to get away again afterwards. The binding energy is the free atom's and the empty sheet's, less that of the deepest minimum that counts, which needn't lie on the path. A height is over the sheet's middle plane, as that lies about the atom. The solid metal is α-Ga.", "empty_sheet": {"cell": "W26S51", "unstrained_lattice_constant_A": 3.17, "faces_are_alike": false, "widest_straight_channel_radius_to_the_nuclei_A": 1.7, "cell_moment_muB": {"r²SCAN+rVV10": 0.0, "HSE06+rVV10": 0.0, "rev-vdW-DF2": 0.0, "RPBE": 0.0}, "highest_filled_and_lowest_empty_level_from_the_upper_vacuum_eV": {"r²SCAN+rVV10": [-5.67, -4.69], "HSE06+rVV10": [-5.92, -4.55]}, "about": "This is the lowest form that was found from starts near the plain cut. One whose atoms have hopped to other sites could be lower.", "largest_move_as_the_opening_relaxed_A": 2.45, "rebuilt": "Its lowest form that was found, which is used here, has moved one S from a height of -1.6 to 0.8 Å."}, "free_atom_moment_muB": {"r²SCAN+rVV10": 1.0, "HSE06+rVV10": 1.0, "rev-vdW-DF2": 1.0, "RPBE": 1.0}, "outcome": "A trap lies on the path, out of which the atom has to climb about 0.8 eV in r²SCAN+rVV10, more than the barrier from above. On the way from below the atom meets a trap, out of which it has to climb about 0.8 eV in r²SCAN+rVV10, more than the barrier from that side. In r²SCAN+rVV10 the opening holds the atom 2.1 eV more tightly than the perfect sheet does, so getting away costs more than passing.", "energies": {"barrier_from_above_eV": {"r²SCAN+rVV10": 0.37, "HSE06+rVV10": 0.3, "rev-vdW-DF2": 0.51, "RPBE": 0.64}, "barrier_from_below_eV": {"r²SCAN+rVV10": 0.33, "HSE06+rVV10": 0.22, "rev-vdW-DF2": 0.48, "RPBE": 0.6}, "binding_energy_eV": {"r²SCAN+rVV10": 3.07, "HSE06+rVV10": 3.21, "rev-vdW-DF2": 2.68, "RPBE": 2.14}, "top_over_the_free_atom_eV": {"r²SCAN+rVV10": -2.18, "HSE06+rVV10": -2.37, "rev-vdW-DF2": -1.97, "RPBE": -1.29}, "top_over_the_deepest_minimum_eV": {"r²SCAN+rVV10": 0.88, "HSE06+rVV10": 0.84, "rev-vdW-DF2": 0.7, "RPBE": 0.85}, "deepest_minimum_over_the_solid_metal_eV": {"r²SCAN+rVV10": -0.04}, "top_over_the_solid_metal_eV": {"r²SCAN+rVV10": 0.85}, "deepest_minimum_over_an_adatom_on_the_perfect_sheet_eV": {"r²SCAN+rVV10": -2.1, "HSE06+rVV10": -2.2, "rev-vdW-DF2": -1.79, "RPBE": -1.84}, "top_over_an_adatom_on_the_perfect_sheet_eV": {"r²SCAN+rVV10": -1.22, "HSE06+rVV10": -1.36, "rev-vdW-DF2": -1.09, "RPBE": -0.99}}, "agreement": {"barrier_from_above": "The 4 functionals span 0.34 eV (92% of r²SCAN+rVV10's value), and agree on the sign.", "binding_energy": "The 4 functionals span 1.07 eV (35% of r²SCAN+rVV10's value), and agree on the sign.", "top_over_the_free_atom": "The 4 functionals span 1.08 eV (50% of r²SCAN+rVV10's value), and agree on the sign."}, "landing_from_above": {"height_A": 2.58, "nearest_neighbours_A": {"S": [2.83, 2.98], "W": [3.03, 3.2]}, "guest_hirshfeld_moment_muB": 0.04, "guest_bader_charge_e": 0.45, "largest_move_of_a_sheet_atom_A": 0.39, "cell_moment_muB": {"r²SCAN+rVV10": 1.0, "HSE06+rVV10": 1.0, "rev-vdW-DF2": 1.0, "RPBE": 1.0}, "highest_filled_and_lowest_empty_level_from_the_upper_vacuum_eV": {"r²SCAN+rVV10": [-5.19, -4.83], "HSE06+rVV10": [-5.45, -4.69]}}, "landing_from_below": {"height_A": -2.78, "nearest_neighbours_A": {"S": [2.74, 2.74], "W": [3.32, 3.32]}, "guest_hirshfeld_moment_muB": 0.07, "guest_bader_charge_e": 0.49, "largest_move_of_a_sheet_atom_A": 0.39, "cell_moment_muB": {"r²SCAN+rVV10": 1.0, "HSE06+rVV10": 1.0, "rev-vdW-DF2": 1.0, "RPBE": 1.0}, "highest_filled_and_lowest_empty_level_from_the_upper_vacuum_eV": {"r²SCAN+rVV10": [-5.35, -5.06], "HSE06+rVV10": [-5.59, -4.94]}}, "deepest_minimum": {"height_A": 0.14, "nearest_neighbours_A": {"S": [2.32, 2.38, 2.39], "W": [2.65, 2.66]}, "guest_hirshfeld_moment_muB": 0.04, "guest_bader_charge_e": 0.67, "largest_move_of_a_sheet_atom_A": 0.46, "cell_moment_muB": {"r²SCAN+rVV10": 1.0, "HSE06+rVV10": 1.0, "rev-vdW-DF2": 1.0, "RPBE": 1.0}, "highest_filled_and_lowest_empty_level_from_the_upper_vacuum_eV": {"r²SCAN+rVV10": [-5.45, -5.08], "HSE06+rVV10": [-5.72, -4.99]}}, "top_of_the_path": {"height_A": 1.45, "nearest_neighbours_A": {"S": [2.54], "W": [2.74, 2.75]}, "guest_hirshfeld_moment_muB": 0.36, "guest_bader_charge_e": 0.44, "largest_move_of_a_sheet_atom_A": 0.16, "cell_moment_muB": {"r²SCAN+rVV10": 1.0, "HSE06+rVV10": 1.0, "rev-vdW-DF2": 1.0, "RPBE": 1.0}, "highest_filled_and_lowest_empty_level_from_the_upper_vacuum_eV": {"r²SCAN+rVV10": [-5.35, -4.8], "HSE06+rVV10": [-5.59, -4.64]}, "energy_of_bending_the_sheet_alone_eV": 0.22}, "path": {"about": "From above to below, in r²SCAN+rVV10, without the finer mesh. Energies count from the landing from above, and the images' include the smearing's entropy.", "steps": [{"minimum_eV": 0.0, "height_A": 2.58, "nearest_neighbours_A": {"S": [2.83, 2.98], "W": [3.03, 3.2]}}, {"hop": "climbed", "top_eV": 0.34, "images_height_A": [2.58, 2.13, 1.45, 0.89, 0.42, 0.14], "images_eV": [0.0, 0.24, 0.34, -0.03, -0.39, -0.5], "images_cell_moment_muB": [1.0, 1.0, 1.0, 1.0, 1.0, 1.0]}, {"minimum_eV": -0.5, "height_A": 0.14, "nearest_neighbours_A": {"S": [2.32, 2.38, 2.39], "W": [2.65, 2.66]}}, {"hop": "climbed", "top_eV": -0.15, "images_height_A": [0.14, 0.03, -0.54, -1.02, -0.99], "images_eV": [-0.5, -0.44, -0.15, -0.23, -0.25], "images_cell_moment_muB": [1.0, 1.0, 1.0, 1.0, 1.0]}, {"minimum_eV": -0.25, "height_A": -0.99, "nearest_neighbours_A": {"S": [2.3, 2.35, 2.44], "W": [2.56, 2.88]}}, {"hop": "climbed", "top_eV": 0.26, "images_height_A": [-0.99, -1.41, -2.07, -2.51, -2.78], "images_eV": [-0.25, -0.17, 0.26, 0.14, 0.03], "images_cell_moment_muB": [1.0, 1.0, 1.0, 1.0, 1.0]}, {"minimum_eV": 0.03, "height_A": -2.78, "nearest_neighbours_A": {"S": [2.74, 2.74], "W": [3.32, 3.32]}}], "crosses_this_far_from_the_axis_A": 0.6}, "structures": {"about": "Cartesian positions in Å, from r²SCAN+rVV10, of the guest and of 24 of the sheet's atoms about its way.", "cell": [[14.265, 8.236, 0.0], [-14.265, 8.236, 0.0], [0.0, 0.0, 17.0]], "empty": ["W 3.17 0.02 -0.01", "S -2.96 1.71 1.44", "S -3.17 1.83 -1.69", "S 1.16 -0.67 0.84", "W -1.57 2.78 -0.19", "S 0.06 1.61 -1.25", "S -1.55 4.51 1.47", "S -1.60 4.61 -1.67", "W 1.62 2.80 -0.10", "S 3.09 1.85 1.53", "S 3.17 1.78 -1.62", "W -1.62 -2.80 -0.10", "S -0.05 -3.60 1.53", "S 0.05 -3.64 -1.62", "W 1.57 -2.75 -0.01", "S 3.10 -3.64 1.56", "S 3.16 -3.63 -1.58", "W -4.74 -2.74 -0.07", "S -3.17 -3.63 1.51", "S -3.15 -3.70 -1.64", "S -4.68 -0.91 1.47", "S -4.79 -0.91 -1.67", "W -3.19 -0.04 -0.19", "S -1.36 -0.86 -1.25"], "landing_from_above": ["Ga -1.90 -1.29 2.48", "W 3.15 0.01 0.01", "S -2.95 1.67 1.43", "S -3.14 1.81 -1.67", "S 1.16 -0.69 0.95", "W -1.53 2.78 -0.16", "S 0.06 1.50 -1.13", "S -1.54 4.52 1.49", "S -1.59 4.60 -1.66", "W 1.61 2.79 -0.07", "S 3.09 1.85 1.55", "S 3.16 1.76 -1.60", "W -1.67 -2.72 -0.18", "S -0.09 -3.52 1.47", "S 0.08 -3.58 -1.62", "W 1.63 -2.71 0.01", "S 3.13 -3.65 1.57", "S 3.19 -3.61 -1.58", "W -4.77 -2.75 -0.09", "S -3.18 -3.61 1.48", "S -3.20 -3.72 -1.67", "S -4.69 -0.94 1.47", "S -4.81 -0.92 -1.68", "W -3.16 -0.10 -0.21", "S -1.51 -0.93 -1.61"], "landing_from_below": ["Ga 1.09 -0.63 -2.54", "W 3.13 -0.04 0.02", "S -2.98 1.72 1.44", "S -3.17 1.83 -1.70", "S 1.27 -0.73 1.21", "W -1.57 2.76 -0.19", "S 0.09 1.57 -1.24", "S -1.55 4.50 1.46", "S -1.60 4.59 -1.67", "W 1.60 2.81 -0.09", "S 3.08 1.85 1.53", "S 3.15 1.75 -1.60", "W -1.63 -2.79 -0.10", "S -0.06 -3.59 1.53", "S 0.06 -3.60 -1.60", "W 1.59 -2.69 0.02", "S 3.12 -3.64 1.56", "S 3.16 -3.60 -1.57", "W -4.74 -2.74 -0.08", "S -3.19 -3.63 1.51", "S -3.16 -3.70 -1.65", "S -4.67 -0.91 1.46", "S -4.77 -0.91 -1.67", "W -3.17 -0.02 -0.19", "S -1.31 -0.87 -1.25"], "deepest_minimum": ["Ga -0.52 0.29 0.10", "W 3.18 -0.01 -0.01", "S -3.07 1.77 1.48", "S -3.17 1.83 -1.63", "S 1.27 -0.73 1.16", "W -1.54 2.74 -0.12", "S 0.09 1.77 -1.66", "S -1.54 4.49 1.51", "S -1.59 4.56 -1.64", "W 1.57 2.78 -0.12", "S 3.07 1.85 1.51", "S 3.17 1.77 -1.61", "W -1.62 -2.74 -0.12", "S -0.07 -3.58 1.50", "S 0.06 -3.62 -1.61", "W 1.59 -2.74 -0.01", "S 3.11 -3.64 1.56", "S 3.17 -3.62 -1.59", "W -4.73 -2.73 -0.06", "S -3.16 -3.60 1.51", "S -3.16 -3.69 -1.64", "S -4.66 -0.92 1.50", "S -4.75 -0.90 -1.65", "W -3.14 -0.04 -0.12", "S -1.50 -0.96 -1.67"], "top_of_the_path": ["Ga -1.21 -0.71 1.59", "W 3.19 0.04 -0.03", "S -3.07 1.83 1.48", "S -3.17 1.85 -1.67", "S 1.22 -0.72 0.86", "W -1.58 2.80 -0.15", "S 0.05 1.57 -1.16", "S -1.56 4.54 1.49", "S -1.60 4.60 -1.66", "W 1.62 2.81 -0.09", "S 3.10 1.85 1.53", "S 3.17 1.80 -1.62", "W -1.57 -2.89 -0.05", "S -0.01 -3.69 1.56", "S 0.05 -3.67 -1.63", "W 1.56 -2.81 -0.01", "S 3.13 -3.66 1.55", "S 3.16 -3.64 -1.59", "W -4.72 -2.73 -0.04", "S -3.17 -3.67 1.54", "S -3.17 -3.69 -1.62", "S -4.70 -0.88 1.50", "S -4.77 -0.92 -1.64", "W -3.21 0.04 -0.13", "S -1.42 -0.90 -1.28"]}, "run_times": ["relaxation with r²SCAN+rVV10 in our DFT code (3 atoms): 5 s on 8 vCPUs (AMD EPYC).", "starting structures, relaxed by the learned potential PET-MAD-S 1.6 (77 atoms): 60 s on 4 vCPUs (AMD EPYC).", "r²SCAN+rVV10 relaxations in our DFT code, with searches for lower electronic states, 34 runs (77 to 78 atoms): 67 to 621 s each on 16 vCPUs (AMD EPYC, Intel Xeon).", "a search for resting places and paths, by the learned potential PET-MAD-S 1.6 (78 atoms): 556 s on 8 vCPUs (AMD EPYC).", "r²SCAN+rVV10 climbing elastic band in our DFT code, with a search for lower electronic states at its top, 3 runs (78 atoms): 471 to 764 s each on 16 vCPUs (AMD EPYC).", "single points in our DFT code, with searches for lower electronic states, by r²SCAN+rVV10, rev-vdW-DF2, RPBE, 6 runs (1 to 78 atoms): 283 to 1,312 s each on 16 vCPUs (AMD EPYC, Intel Xeon).", "HSE06+rVV10 single point in our DFT code, started from r²SCAN+rVV10's, with searches for lower electronic states, 4 runs (78 atoms): 31 to 82 s each on one H100.", "single points in our DFT code, with searches for lower electronic states, by r²SCAN+rVV10 (77 atoms): 104 s on 16 vCPUs (AMD EPYC).", "HSE06+rVV10 single point in our DFT code, started from r²SCAN+rVV10's, with searches for lower electronic states, 2 runs (1 to 77 atoms): 25 to 31 s each on one H200.", "r²SCAN+rVV10 relaxation of the solid metal in our DFT code (4 atoms): 23 s on 8 vCPUs (AMD EPYC)."]}